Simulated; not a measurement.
{"material": "amorphous Hf₄₁Al₃₁Nb₁₈Pb₁₀ oxide", "family": "optical oxide films and glasses", "design": {"base": "Hf", "second": "Pb", "second_percent": 10, "third": "Nb", "third_percent": 18, "fourth": "Al", "fourth_percent": 31}, "nominal_atomic_percent": {"Al": 10.93, "Hf": 14.46, "Nb": 6.35, "O": 64.73, "Pb": 3.53}, "method": "One cell of this glass, which learned potentials quenched from the melt and DFT then relaxed. One cell's values scatter about the glass's. Springs kept the hot anions from pairing. So fast a quench leaves more disorder than a real glass has, and the composition may really crystallise or unmix. VASP then calculated the cells in r²SCAN+rVV10 at one k-point, without spin. A cell counts as relaxed if no force is over 0.15 eV/Å. A learned potential proposes how the ions follow a strain or a field, and directions in which it slides are pinned. That can leave one cell's modulus a fifth too high. The moduli are Voigt's averages, an upper bound. Neighbours are counted within 1.32 times the cation's usual distance to its three nearest anions, and their means are over the cations. The mean bond length averages each kind of bond's median. The formation energy is from the elements' crystals and molecules, whose runs had their own cutoff and k-meshes, with no correction. The electrons' responses are plain r²SCAN's. The spectrum is of independent electrons on a finer mesh, with the empty bands raised by HSE06's shift. Tauc's line is fitted where α is 30,000 to 200,000 per cm, and no gap is given where it ends well below the cells' lowest transitions. The index is at 633 nm, from ε∞ in a finite field, with that spectrum's dispersion.", "check_against_measurements": {"summary": "Against measurements on dense films and bulk glasses of oxides and oxynitrides, this method's mean error, and its root-mean-square error in a change, were: density 1% low and 5% (45 cases); Young's modulus 18% low and 21% (29 cases); index 1% high and 3% (34 cases); dielectric constant κ 3% low and 37% (76 cases); Tauc gap 13% low and 23% (31 cases, and 1 with no value). Over amorphous materials of all sorts, they were 1% high and 2% for 50 bond lengths, and 1% high and 13% for 53 coordination numbers. No formation energy or thermal conductivity was compared.", "properties": {"density": {"bar": "met", "least_change_taken_as_resolved": "12%"}, "Young's modulus": {"bar": "missed, with an error in a change of 21% (23% among films), against a bar of 11% and 64% for predicting no change", "least_change_taken_as_resolved": "26%"}, "refractive index": {"bar": "missed, with an error in a change of 4.1% among films, against a bar of 3.5% and 19% for predicting no change", "least_change_taken_as_resolved": "7%"}, "dielectric constant κ": {"bar": "missed, with an error in a change of 37% (45% among films), against a bar of 15% and 90% for predicting no change", "least_change_taken_as_resolved": "57%"}, "Tauc gap": {"bar": "missed, with an error in a change of 23%, against a bar of 9% and 39% for predicting no change", "least_change_taken_as_resolved": "26%"}, "mean bond length": {"bar": "missed, with an error in a change of 2.7% among films, against a bar of 2% and 22% for predicting no change", "least_change_taken_as_resolved": "4%"}, "mean coordination number": {"bar": "missed, with an error in a change of 13% (15% among films), against a bar of 10% and 69% for predicting no change", "least_change_taken_as_resolved": "17%"}}}, "atoms_in_the_cell": {"Al": 11, "Hf": 15, "Nb": 7, "O": 67, "Pb": 3}, "density_g_per_cm3": 6.783, "youngs_modulus_gpa": 127.89, "mean_coordination": 5.75, "mean_bond_length_angstrom": 2.055, "formation_energy_ev_per_atom": -3.26, "static_dielectric_constant": 15.619, "refractive_index": 2.053, "tauc_gap_ev": 4.392, "bulk_modulus_gpa": 92.843, "shear_modulus_gpa": 50.334, "electronic_dielectric_constant": 4.066, "hse06_gap_between_levels_at_gamma_ev": 4.296, "failures": [], "structure_from_the_learned_potential": {"cubic_cell_side_angstrom": 10.924, "positions_angstrom": {"Al": [[10.305, 4.055, 7.02], [10.692, 0.986, 0.38], [3.221, 8.632, 2.763], [6.035, 0.662, 3.7], [7.83, 3.424, 3.391], [8.28, 5.353, 1.028], [3.817, 2.001, 6.877], [0.654, 9.738, 1.612], [9.003, 0.468, 3.089], [10.447, 1.68, 4.974], [0.07, 6.967, 0.172]], "Hf": [[2.402, 0.527, 9.433], [4.172, 7.232, 5.341], [8.877, 9.439, 5.957], [4.974, 9.83, 10.602], [7.258, 2.696, 6.305], [2.622, 5.296, 1.162], [10.16, 9.281, 9.262], [10.81, 3.806, 2.524], [7.801, 3.72, 9.393], [5.883, 2.228, 0.742], [0.212, 3.872, 10.082], [10.321, 1.264, 7.986], [7.12, 7.428, 9.637], [3.211, 7.459, 9.229], [5.25, 10.392, 6.669]], "Nb": [[0.152, 6.754, 7.522], [7.6, 0.362, 9.515], [7.632, 6.066, 6.081], [1.05, 7.135, 3.926], [2.064, 3.997, 4.756], [4.021, 3.9, 9.629], [5.552, 7.242, 1.742]], "O": [[5.826, 6.186, 5.612], [8.366, 7.569, 5.163], [1.93, 7.431, 7.709], [9.439, 2.572, 6.199], [0.734, 2.575, 3.995], [0.072, 8.344, 2.873], [4.059, 5.57, 8.858], [5.791, 3.193, 9.659], [2.208, 4.173, 10.384], [6.514, 0.163, 0.18], [7.072, 9.962, 6.084], [0.072, 8.789, 0.234], [7.429, 10.74, 3.021], [3.983, 0.778, 10.699], [8.178, 9.226, 9.697], [2.814, 5.749, 5.062], [4.467, 6.136, 0.801], [1.313, 0.159, 0.291], [9.996, 8.404, 7.381], [5.53, 1.727, 6.766], [5.103, 1.237, 2.319], [4.87, 10.811, 4.77], [9.244, 4.39, 10.691], [9.783, 3.253, 8.549], [5.214, 7.983, 9.524], [6.878, 2.108, 4.383], [0.028, 2.62, 0.892], [4.35, 8.583, 6.752], [6.616, 8.354, 0.642], [7.793, 1.776, 8.165], [3.301, 0.349, 7.337], [0.767, 10.443, 8.493], [9.249, 6.868, 0.79], [6.903, 3.426, 1.874], [9.307, 2.216, 3.377], [4.214, 3.548, 0.648], [3.3, 2.599, 8.46], [10.184, 0.008, 1.839], [2.405, 6.985, 2.399], [0.503, 5.065, 8.377], [3.329, 2.835, 5.428], [0.826, 1.968, 9.37], [1.978, 6.891, 10.652], [0.413, 5.369, 3.829], [0.407, 7.398, 5.635], [7.457, 7.021, 7.734], [3.167, 9.507, 9.554], [0.478, 5.28, 0.944], [7.792, 2.066, 10.617], [7.735, 4.37, 4.969], [10.453, 7.193, 9.362], [4.835, 7.775, 3.468], [9.626, 5.616, 6.659], [0.535, 1.103, 6.356], [7.155, 5.572, 10.397], [2.606, 8.339, 4.471], [2.253, 4.066, 2.713], [5.994, 10.562, 8.701], [9.721, 10.879, 4.68], [9.015, 4.595, 2.517], [9.118, 10.606, 7.673], [0.91, 3.958, 6.171], [7.295, 4.343, 7.474], [4.252, 8.93, 1.329], [2.138, 9.997, 2.515], [7.054, 6.262, 2.202], [9.661, 0.396, 9.992]], "Pb": [[8.578, 8.241, 2.414], [2.855, 1.272, 2.07], [1.687, 9.977, 6.307]]}}, "structure_relaxed_by_dft": {"cubic_cell_side_angstrom": 10.919, "positions_angstrom": {"Al": [[10.298, 4.055, 7.02], [10.702, 0.987, 0.377], [3.232, 8.639, 2.778], [6.032, 0.646, 3.693], [7.815, 3.425, 3.389], [8.277, 5.358, 1.019], [3.81, 1.989, 6.875], [0.671, 9.739, 1.611], [9.01, 0.478, 3.09], [10.455, 1.685, 4.981], [0.074, 6.968, 0.163]], "Hf": [[2.41, 0.522, 9.429], [4.158, 7.227, 5.35], [8.886, 9.441, 5.962], [4.979, 9.828, 10.606], [7.254, 2.694, 6.299], [2.623, 5.297, 1.155], [10.163, 9.283, 9.264], [10.79, 3.801, 2.526], [7.798, 3.727, 9.388], [5.865, 2.222, 0.733], [0.216, 3.865, 10.075], [10.324, 1.267, 7.984], [7.136, 7.432, 9.647], [3.229, 7.464, 9.22], [5.246, 10.384, 6.675]], "Nb": [[0.151, 6.752, 7.513], [7.602, 0.367, 9.505], [7.626, 6.064, 6.085], [1.055, 7.122, 3.92], [2.062, 3.99, 4.747], [4.009, 3.905, 9.611], [5.537, 7.238, 1.744]], "O": [[5.811, 6.187, 5.632], [8.347, 7.578, 5.167], [1.929, 7.439, 7.707], [9.433, 2.566, 6.199], [0.743, 2.558, 3.984], [0.084, 8.341, 2.867], [4.045, 5.573, 8.824], [5.786, 3.206, 9.662], [2.205, 4.187, 10.368], [6.52, 0.164, 0.182], [7.083, 9.964, 6.109], [0.075, 8.788, 0.235], [7.44, 10.728, 3.022], [3.991, 0.788, 10.694], [8.176, 9.226, 9.687], [2.798, 5.754, 5.053], [4.467, 6.128, 0.774], [1.323, 0.151, 0.293], [10.0, 8.413, 7.38], [5.526, 1.718, 6.769], [5.102, 1.218, 2.312], [4.876, 10.782, 4.768], [9.241, 4.378, 10.691], [9.776, 3.251, 8.546], [5.23, 7.988, 9.519], [6.882, 2.086, 4.381], [0.036, 2.621, 0.892], [4.331, 8.578, 6.771], [6.612, 8.356, 0.645], [7.793, 1.771, 8.15], [3.308, 0.337, 7.348], [0.768, 10.441, 8.5], [9.24, 6.873, 0.766], [6.872, 3.412, 1.884], [9.309, 2.23, 3.383], [4.182, 3.529, 0.641], [3.288, 2.599, 8.449], [10.195, 0.02, 1.844], [2.416, 6.983, 2.404], [0.496, 5.063, 8.366], [3.33, 2.829, 5.425], [0.827, 1.967, 9.38], [1.98, 6.887, 10.639], [0.405, 5.353, 3.826], [0.388, 7.391, 5.624], [7.46, 7.011, 7.746], [3.172, 9.504, 9.557], [0.476, 5.283, 0.94], [7.787, 2.065, 10.604], [7.717, 4.365, 4.962], [10.438, 7.189, 9.351], [4.834, 7.769, 3.483], [9.614, 5.613, 6.65], [0.549, 1.108, 6.357], [7.157, 5.564, 10.388], [2.597, 8.338, 4.478], [2.254, 4.069, 2.715], [5.995, 10.558, 8.705], [9.721, 10.888, 4.685], [8.995, 4.592, 2.508], [9.118, 10.605, 7.682], [0.898, 3.954, 6.16], [7.295, 4.344, 7.466], [4.256, 8.914, 1.332], [2.15, 10.003, 2.519], [7.046, 6.259, 2.189], [9.663, 0.4, 9.991]], "Pb": [[8.56, 8.255, 2.4], [2.844, 1.305, 2.071], [1.685, 9.941, 6.3]]}}, "run_times": ["melt and quench on the learned potential PET-MAD-S 1.6 (with VASP's single points, to correct its pressure), 6 runs (96 to 103 atoms): 9,891 to 12,343 s each on 4 vCPUs (AMD EPYC).", "r²SCAN+rVV10 relaxation in VASP, 6 runs (96 to 103 atoms): 354 to 919 s each on 16 vCPUs (AMD EPYC, Intel Xeon).", "r²SCAN response to a field in VASP, 4 runs (99 to 103 atoms): 1,625 to 2,989 s each on 16 vCPUs (AMD EPYC).", "r²SCAN+rVV10 force constants in VASP, 4 runs (99 to 103 atoms): 478 to 815 s each on 16 vCPUs (AMD EPYC, Intel Xeon).", "r²SCAN+rVV10 elastic constants in VASP, 6 runs (96 to 103 atoms): 777 to 1,351 s each on 16 vCPUs (AMD EPYC).", "HSE06 levels in VASP, 4 runs (99 to 103 atoms): 197 to 279 s each on 16 vCPUs (AMD EPYC).", "r²SCAN optical spectrum in VASP, 4 runs (99 to 103 atoms): 661 to 1,168 s each on 16 vCPUs (AMD EPYC, Intel Xeon)."]}